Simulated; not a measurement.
{"series": "Al in silicides, on a metal's site", "what_changes": "the host", "about": "These values are gathered from the members' own records, and the series may have further members that aren't given here. A pair of members is compared in the methods that have both. The methods disagree on it if two put it in opposite orders, each by more than any stated margin, and it's otherwise too close to tell if one is within that margin. Signs are counted likewise. A percentage is null where the mean size is within the margin. Agreement between methods doesn't show that they're right.", "quantities": [{"quantity": "the solution energy from the guest's element, with the replaced atom going to its own pure element, in eV", "methods_and_checks": [{"for": ["C49 TiSi₂ (Ti site)", "TiSi (Ti site)", "TiSi₂ (Ti site)", "Ti₅Si₃ (Ti site)", "CoSi₂ (Co site)", "NiSi (Ni site)", "NiSi₂ (Ni site)", "Ni₂Si (Ni site)", "Ni₃Si (Ni site)", "ZrSi₂ (Zr site)", "NbSi₂ (Nb site)", "MoSi₂ (Mo site)", "Mo₃Si (Mo site)", "CsCl-type RuSi (Ru site)", "RhSi (Rh site)", "Pd₂Si (Pd site)", "WSi₂ (W site)", "IrSi (Ir site)"], "about": "Calculated in the DFT code at 0 K, at r²SCAN's structures, which began from a learned potential's search. The other methods are single points. These solution energies haven't been checked against measurements."}, {"for": ["VSi₂ (V site)", "CoSi (Co site)"], "about": "The other methods are single points. These solution energies haven't been checked against measurements."}], "members": [{"member": "C49 TiSi₂ (Ti site)", "r²SCAN": 3.84, "PBEsol": 3.67, "RPBE": 3.46, "optB86b-vdW": 3.62}, {"member": "TiSi (Ti site)", "r²SCAN": 2.91, "PBEsol": 2.76, "RPBE": 2.67, "optB86b-vdW": 2.74}, {"member": "TiSi₂ (Ti site)", "r²SCAN": 3.17, "PBEsol": 3.05, "RPBE": 2.93, "optB86b-vdW": 3.01}, {"member": "Ti₅Si₃ (Ti site)", "r²SCAN": 1.23, "PBEsol": 1.19, "RPBE": 1.16, "optB86b-vdW": 1.2}, {"member": "VSi₂ (V site)"}, {"member": "CoSi (Co site)"}, {"member": "CoSi₂ (Co site)", "r²SCAN": 2.26, "PBEsol": 2.57, "RPBE": 2.24, "optB86b-vdW": 2.37}, {"member": "NiSi (Ni site)", "r²SCAN": 2.26, "PBEsol": 2.28, "RPBE": 2.08, "optB86b-vdW": 2.16}, {"member": "NiSi₂ (Ni site)", "r²SCAN": 3.11, "PBEsol": 3.0, "RPBE": 2.6, "optB86b-vdW": 2.65}, {"member": "Ni₂Si (Ni site)", "r²SCAN": 0.75, "PBEsol": 0.85, "RPBE": 0.8, "optB86b-vdW": 0.85}, {"member": "Ni₃Si (Ni site)", "r²SCAN": -0.49, "PBEsol": -0.38, "RPBE": -0.45, "optB86b-vdW": -0.45}, {"member": "ZrSi₂ (Zr site)", "r²SCAN": 4.08, "PBEsol": 3.92, "RPBE": 3.7, "optB86b-vdW": 3.83}, {"member": "NbSi₂ (Nb site)", "r²SCAN": 3.32, "PBEsol": 3.1, "RPBE": 3.05, "optB86b-vdW": 3.07}, {"member": "MoSi₂ (Mo site)", "note": "Its own record lists a doubt.", "r²SCAN": 3.81, "PBEsol": 3.54, "RPBE": 3.44, "optB86b-vdW": 3.46}, {"member": "Mo₃Si (Mo site)", "r²SCAN": 0.91, "PBEsol": 0.98, "RPBE": 0.9, "optB86b-vdW": 0.95}, {"member": "CsCl-type RuSi (Ru site)", "note": "Its own record lists a doubt.", "r²SCAN": 3.13, "PBEsol": 2.96, "RPBE": 2.85, "optB86b-vdW": 2.92}, {"member": "RhSi (Rh site)", "r²SCAN": 1.74, "PBEsol": 1.75, "RPBE": 1.6, "optB86b-vdW": 1.59}, {"member": "Pd₂Si (Pd site)", "r²SCAN": 0.49, "PBEsol": 0.43, "RPBE": 0.37, "optB86b-vdW": 0.44}, {"member": "WSi₂ (W site)", "note": "Its own record lists a doubt.", "r²SCAN": 3.44, "PBEsol": 3.24, "RPBE": 3.09, "optB86b-vdW": 3.14}, {"member": "IrSi (Ir site)", "r²SCAN": 0.43, "PBEsol": 0.55, "RPBE": 0.34, "optB86b-vdW": 0.27}]}, {"quantity": "the migration barrier of the guest and a vacancy as a pair, along the easiest direction, in eV", "methods_and_checks": ["Calculated in the DFT code at 0 K, at r²SCAN's structures, which began from a learned potential's search. The other methods are single points. In compounds, activation energies were on average 51% off the measured ones, and 9 of 10 were too high. That misses our mark for the values."], "members": [{"member": "Ti₅Si₃ (Ti site)", "r²SCAN": 2.62, "PBEsol": 2.63, "RPBE": 2.46, "optB86b-vdW": 2.55}, {"member": "Ni₂Si (Ni site)", "r²SCAN": 1.38, "PBEsol": 1.38, "RPBE": 1.23, "optB86b-vdW": 1.31}, {"member": "Ni₃Si (Ni site)", "note": "A host atom's hop limits the path, and atoms can take wrong sites well under its top. Cycles with two host atoms on wrong sites weren't tried, so the barrier is an upper bound. Its own record lists a doubt.", "r²SCAN": 1.12, "PBEsol": 1.08, "RPBE": 0.88, "optB86b-vdW": 0.96}, {"member": "Mo₃Si (Mo site)", "note": "A host atom's hop limits the path, and atoms can take wrong sites well under its top. Cycles with two host atoms on wrong sites weren't tried, so the barrier is an upper bound. Its own record lists a doubt.", "r²SCAN": 2.46, "PBEsol": 2.51, "RPBE": 2.24, "optB86b-vdW": 2.33}, {"member": "CsCl-type RuSi (Ru site)", "note": "A host atom's hop limits the path, and atoms can take wrong sites well under its top. Cycles with two host atoms on wrong sites weren't tried, so the barrier is an upper bound. Its own record lists a doubt.", "r²SCAN": 3.92, "PBEsol": 3.86, "RPBE": 3.46, "optB86b-vdW": 3.6}, {"member": "Pd₂Si (Pd site)", "r²SCAN": 1.04, "PBEsol": 1.26, "RPBE": 0.94, "optB86b-vdW": 1.16}], "agreement": {"margin": 0.05, "all methods": {"on_each_member's_sign": {"agree": 6, "disagree": 0}, "on_each_pair's_order": {"agree": 14, "disagree": 1}}, "PBEsol against r²SCAN": {"on_each_member's_sign": {"agree": 6, "disagree": 0}, "on_each_pair's_order": {"agree": 14, "disagree": 1}, "mean_difference": 0.03, "mean_absolute_difference_as_percent_of_the_mean_size": 3.0, "mean_absolute_difference_in_changes_between_members_as_percent_of_their_mean_size": 8.4}, "RPBE against r²SCAN": {"on_each_member's_sign": {"agree": 6, "disagree": 0}, "on_each_pair's_order": {"agree": 14, "disagree": 1}, "mean_difference": -0.222, "mean_absolute_difference_as_percent_of_the_mean_size": 10.6, "mean_absolute_difference_in_changes_between_members_as_percent_of_their_mean_size": 10.7}, "optB86b-vdW against r²SCAN": {"on_each_member's_sign": {"agree": 6, "disagree": 0}, "on_each_pair's_order": {"agree": 14, "disagree": 1}, "mean_difference": -0.105, "mean_absolute_difference_as_percent_of_the_mean_size": 6.9, "mean_absolute_difference_in_changes_between_members_as_percent_of_their_mean_size": 12.7}}}, {"quantity": "the activation energy at a fixed concentration of vacancies, in eV", "methods_and_checks": ["Calculated in the DFT code at 0 K, at r²SCAN's structures, which began from a learned potential's search. The other methods are single points. In compounds, activation energies were on average 51% off the measured ones, and 9 of 10 were too high. That misses our mark for the values."], "members": [{"member": "Ti₅Si₃ (Ti site)", "r²SCAN": 2.47, "PBEsol": 2.4, "RPBE": 2.29, "optB86b-vdW": 2.31}, {"member": "Ni₂Si (Ni site)", "r²SCAN": 1.19, "PBEsol": 1.18, "RPBE": 1.05, "optB86b-vdW": 1.11}, {"member": "Ni₃Si (Ni site)", "note": "A host atom's hop limits the path, and atoms can take wrong sites well under its top. Cycles with two host atoms on wrong sites weren't tried, so the barrier is an upper bound. Its own record lists a doubt.", "r²SCAN": 1.02, "PBEsol": 0.98, "RPBE": 0.78, "optB86b-vdW": 0.86}, {"member": "Mo₃Si (Mo site)", "note": "A host atom's hop limits the path, and atoms can take wrong sites well under its top. Cycles with two host atoms on wrong sites weren't tried, so the barrier is an upper bound. Its own record lists a doubt.", "r²SCAN": 2.16, "PBEsol": 2.12, "RPBE": 1.92, "optB86b-vdW": 1.97}, {"member": "CsCl-type RuSi (Ru site)", "note": "A host atom's hop limits the path, and atoms can take wrong sites well under its top. Cycles with two host atoms on wrong sites weren't tried, so the barrier is an upper bound. Its own record lists a doubt.", "r²SCAN": 3.67, "PBEsol": 3.63, "RPBE": 3.25, "optB86b-vdW": 3.38}, {"member": "Pd₂Si (Pd site)", "r²SCAN": 0.95, "PBEsol": 1.12, "RPBE": 0.85, "optB86b-vdW": 1.0}], "agreement": {"margin": 0.05, "all methods": {"on_each_member's_sign": {"agree": 6, "disagree": 0}, "on_each_pair's_order": {"agree": 14, "disagree": 1}}, "PBEsol against r²SCAN": {"on_each_member's_sign": {"agree": 6, "disagree": 0}, "on_each_pair's_order": {"agree": 14, "disagree": 1}, "mean_difference": -0.005, "mean_absolute_difference_as_percent_of_the_mean_size": 3.2, "mean_absolute_difference_in_changes_between_members_as_percent_of_their_mean_size": 6.8}, "RPBE against r²SCAN": {"on_each_member's_sign": {"agree": 6, "disagree": 0}, "on_each_pair's_order": {"agree": 14, "disagree": 1}, "mean_difference": -0.22, "mean_absolute_difference_as_percent_of_the_mean_size": 11.5, "mean_absolute_difference_in_changes_between_members_as_percent_of_their_mean_size": 10.4}, "optB86b-vdW against r²SCAN": {"on_each_member's_sign": {"agree": 6, "disagree": 0}, "on_each_pair's_order": {"agree": 14, "disagree": 1}, "mean_difference": -0.138, "mean_absolute_difference_as_percent_of_the_mean_size": 8.1, "mean_absolute_difference_in_changes_between_members_as_percent_of_their_mean_size": 10.7}}}, {"quantity": "the binding energy of the lowest pair of the guest and a vacancy, positive where they attract, in eV", "methods_and_checks": ["Calculated in the DFT code at 0 K, at r²SCAN's structures, which began from a learned potential's search. The other methods are single points. In compounds, activation energies were on average 51% off the measured ones, and 9 of 10 were too high. That misses our mark for the values."], "members": [{"member": "Ti₅Si₃ (Ti site)", "r²SCAN": 0.15, "PBEsol": 0.23, "RPBE": 0.18, "optB86b-vdW": 0.24}, {"member": "Ni₂Si (Ni site)", "r²SCAN": 0.19, "PBEsol": 0.21, "RPBE": 0.18, "optB86b-vdW": 0.2}, {"member": "Ni₃Si (Ni site)", "note": "A host atom's hop limits the path, and atoms can take wrong sites well under its top. Cycles with two host atoms on wrong sites weren't tried, so the barrier is an upper bound. Its own record lists a doubt.", "r²SCAN": 0.1, "PBEsol": 0.11, "RPBE": 0.09, "optB86b-vdW": 0.1}, {"member": "Mo₃Si (Mo site)", "note": "A host atom's hop limits the path, and atoms can take wrong sites well under its top. Cycles with two host atoms on wrong sites weren't tried, so the barrier is an upper bound. Its own record lists a doubt.", "r²SCAN": 0.3, "PBEsol": 0.39, "RPBE": 0.32, "optB86b-vdW": 0.37}, {"member": "CsCl-type RuSi (Ru site)", "note": "A host atom's hop limits the path, and atoms can take wrong sites well under its top. Cycles with two host atoms on wrong sites weren't tried, so the barrier is an upper bound. Its own record lists a doubt.", "r²SCAN": 0.25, "PBEsol": 0.23, "RPBE": 0.21, "optB86b-vdW": 0.22}, {"member": "Pd₂Si (Pd site)", "r²SCAN": 0.1, "PBEsol": 0.14, "RPBE": 0.09, "optB86b-vdW": 0.17}], "agreement": {"margin": 0.05, "all methods": {"on_each_member's_sign": {"agree": 6, "disagree": 0}, "on_each_pair's_order": {"agree": 6, "disagree": 0, "too_close_to_tell": 9}}, "PBEsol against r²SCAN": {"on_each_member's_sign": {"agree": 6, "disagree": 0}, "on_each_pair's_order": {"agree": 8, "disagree": 0, "too_close_to_tell": 7}, "mean_difference": 0.0367, "mean_absolute_difference_as_percent_of_the_mean_size": 23.9, "mean_absolute_difference_in_changes_between_members_as_percent_of_their_mean_size": 52.3}, "RPBE against r²SCAN": {"on_each_member's_sign": {"agree": 6, "disagree": 0}, "on_each_pair's_order": {"agree": 8, "disagree": 0, "too_close_to_tell": 7}, "mean_difference": -0.00333, "mean_absolute_difference_as_percent_of_the_mean_size": 11.0, "mean_absolute_difference_in_changes_between_members_as_percent_of_their_mean_size": 29.5}, "optB86b-vdW against r²SCAN": {"on_each_member's_sign": {"agree": 6, "disagree": 0}, "on_each_pair's_order": {"agree": 6, "disagree": 0, "too_close_to_tell": 9}, "mean_difference": 0.035, "mean_absolute_difference_as_percent_of_the_mean_size": 24.8, "mean_absolute_difference_in_changes_between_members_as_percent_of_their_mean_size": 58.4}}}]}